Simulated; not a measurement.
{"formula": "Zn2IrBr8", "space_group": "C2/m", "property": "band gap", "method": {"name": "HSE06, without phonons or spin–orbit coupling", "program": "dft", "known_error": "In our one test on a magnet of a 4d or 5d metal HSE06's gap was about 2 eV wider than the measured one, and in 44 magnetic insulators of 3d metals it missed by 0.7 eV on average."}, "notes": ["Whether the gap is direct is judged in the zone of the magnetic cell, which is twice as large as the crystal's primitive cell and folds its bands.", "Spin–orbit coupling, which is left out, may change this gap.", "An atomic sphere holds only a third to three quarters of a 4d or 5d ion's spin.", "The remaining notes are on the crystal's structure and ground state.", "The magnetic orders were compared without spin–orbit coupling, which is strong on Ir, and can change which is lowest.", "r²SCAN+rVV10 can choose the wrong magnetic order, or give one to a crystal that really has none."], "caution": "The crystal's structure or ground state is in some doubt; see the notes after the results.", "structure": {"cell": {"a": 12.053, "b": 7.531, "c": 6.403, "beta": 89.04}, "sites": [["Zn", "4h", 0, 0.2748, 0.5], ["Ir", "2a", 0, 0, 0], ["Br", "4i", 0.1198, 0, 0.3131], ["Br", "4i", 0.3695, 0, 0.6514], ["Br", "8j", 0.1148, 0.231, 0.8315]], "relaxed_in": "r²SCAN+rVV10", "starting_structure": "a calculated one from the Alexandria database"}, "values": {"band_gap_eV": 1.06, "gap_type": "direct", "least_direct_gap_eV": 1.06, "band_gap_with_spin_orbit_eV": null, "sizes_of_the_largest_moments_within_atomic_spheres_μB": {"Ir": 0.55}}, "ground_state": {"method": "r²SCAN+rVV10", "program": "dft", "energy_above_hull_meV_per_atom": 30, "band_gap_eV": 0.31, "band_gap_with_spin_orbit_eV": 0.27, "magnetic_order": "antiferromagnetic"}, "notes_on_the_results": {"notes": ["HSE06 with spin–orbit coupling isn't set up here for magnets. The change that the coupling makes in r²SCAN+rVV10 would leave a gap of 1.02 eV, but what it does to this partly filled shell there needn't hold in HSE06.", "The remaining notes are on the crystal's structure and ground state.", "Against the structure on which the magnetic orders were first compared, the lowest one's relaxation strains the crystal by up to 3.6% and shifts atoms by up to 0.98 Å."]}, "run_times": {"this_property": ["HSE06 single point with band energies (22 atoms, 18 k-points, bands at 10 k-points, spin-polarised): 64 s on 32 vCPUs (Intel Xeon)."]}}